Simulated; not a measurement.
{"title": "On amorphous AlOF, one Al atom takes 3 HCOO in exchange for the surface's halide", "sort": "ligand exchange", "process": "A model of a step in thermal atomic layer etching. Materials and reagents are varied systematically, so this pair needn't be a known or workable etch.", "surface": "amorphous AlOF. The reacting atom is one of the top Al atoms, chosen for its bonds to F. As prepared it has 4 F and 2 O as neighbours, of which 1 F is terminal. But the starting surface here is a rebuilt form that a search found, 0.21 eV below the prepared one in r²SCAN+rVV10, in which the Al atom has 4 F and 2 O as neighbours. An O and an F have also traded sites about 5 Å from that atom, which gives 0.05 eV of that gain.", "notation": "Each energy is that of its equation's right side less the left, so it's negative where energy is released. What isn't in square brackets is a gas.", "series": [{"series": "On fluorides and fluorinated surfaces, a metal atom takes 3 HCOO in exchange for the surface's halide", "what_changes": "the surface", "here": "amorphous AlOF"}, {"series": "On amorphous AlOF, one Al atom takes 3 of an anionic ligand in exchange for the surface's halide", "what_changes": "the ligand", "here": "HCOO"}, {"series": "On amorphous AlOF, one Al atom takes one HCOO after another", "what_changes": "their number", "here": 3}, {"series": "On fluorides and fluorinated surfaces, a metal atom takes as many HCOO as its valence", "what_changes": "the surface", "here": "amorphous AlOF"}], "method": {"slab": "The slab is the lowest of 16 melts that were quenched within about 25 ps by the learned potential PET-MAD with D3(BJ). Both its sides were relaxed in r²SCAN+rVV10 before its lowest atoms were held. For this record DFT relaxed all but the 50 held atoms of the slab's 108 (Al₃₆O₃₆F₃₆), in a periodic cell of 11.80 by 11.80 Å at 90° (1.39 nm²) that is 30 Å high.", "dft": "Plane-wave PAW DFT in our DFT code, with a cutoff of 570 eV (around which the plane waves fade out), the Γ point alone, Gaussian smearing of 0.02 eV and a dipole correction. Each gas is one molecule in a box, at the same cutoff. Structures were converged on r²SCAN+rVV10's own forces, to 0.03 eV/Å unless a doubt says otherwise, by our optimiser, in which a learned potential only chooses the next point. Each energy is then a single point with a search for lower electronic states, magnetic ones included. The values in HSE06-D3(BJ), rev-vdW-DF2, RPBE and ωB97M-V are such single points on r²SCAN+rVV10's structures, and not those methods' own minima or saddles. RPBE has no dispersion term, so can put a state that dispersion binds, as it does a large adsorbed molecule, far too high.", "search": "Each changed surface was searched with the potential PET-MAD-S 1.6, learned from r²SCAN without spin, with D3(BJ) added, in 432 to 672 relaxations from random starts, short hot dynamics, ligands placed anew and hops of anions. Only forms in which every ligand is whole and bonded to the reacting atom, and no other metal atom has moved by over 1.6 Å, were counted. Those counts include a deeper search, from new starts and with more moves of anions, for the starting surface, the surface with 2 HCOO on its Al atom and 2 F fewer, the surface with 3 HCOO on its Al atom and 3 F fewer and the surface without its Al atom and 3 F. The prepared surface stays the start unless DFT puts another form over 0.1 eV lower. A further search began from a form of the state before that DFT had relaxed. The vacancy was also searched without the limit on moves. More starts were then made from these states' forms and their relatives' (with other ligands, or more or fewer, on this slab or a like one), and most were first relaxed and ranked with a second learned potential. Such a start led DFT to the given form of [the starting surface], [the surface without its Al atom and 3 F] and [the surface without its Al atom and 3 F, with its other metal atoms free to change sites]. This record's counts and times leave out that ranking, and the starts that weren't kept. Molecules' shapes and spins were searched with the learned potential OrbMol-v2. DFT relaxed the lowest one or few of each, and its own lowest is given. A lower form may exist."}, "known_errors": ["This sort missed our check against the temperatures at which chlorosilanes and TiCl₄ begin to etch fluoride powders, which tests only an order. Over 17 cases, the energy of an atom's whole removal from one flat face in r²SCAN+rVV10 put 28 of 38 like pairs (74%) in the measured order, where the mark was 75% and chance gives 50%. Those cases rest on seven slabs, and no other ligand or sort of surface was tested.", "A search with twice the effort and another seed led DFT to a form of one of the changed surfaces over 0.1 eV lower in 11 of 46 repeated cases (by up to 1.33 eV). Those repeats were made without any deeper search. On halides, slabs with 1.5 to 2.1 times the atoms changed 12 cases' energies by 0.076 eV on average (2.1% of their mean size), and by at most 0.22. VASP, on the same structures and where it found the same total moments, changed 26 cases' energies by 0.035 eV on average (1.3% of their mean size), and by at most 0.18. A finer k-mesh changed 24 cases' energies by 0.007 eV on average (0.2% of their mean size), and by at most 0.08.", "With two or more ligands on the atom, one search alone can miss a far lower form. ", "Molecules and crystals passed our check of the changes between like cases, against measured or tabulated enthalpies, which include the vibrations that these energies lack. r²SCAN+rVV10's mean errors, with their shares of the enthalpies' mean size, were 0.17 eV (5%) for 19 sublimations of halides, 0.10 eV (9%) for 13 gaseous dimers and adducts, 0.31 eV (33%) for 9 gas reactions that each exchange two to four F for Cl (half of it from InF₃ alone) and 0.33 eV (35%) for 4 reactions that form gaseous acetylacetonates. In the first two groups its values mostly lie above the enthalpies. On r²SCAN+rVV10's structures the four shares were 4, 8, 50 and 52% in HSE06-D3(BJ); 11, 10, 39 and 46% in rev-vdW-DF2; 43, 42, 41 and 53% in RPBE; 4, 5, 35 and 24% in ωB97M-V.", "Energies are electronic ones, extrapolated to no smearing, with no zero-point, thermal or entropy terms and no spin–orbit coupling. They hold for this slab and coverage, and the slab's size wasn't varied for this case.", "These are differences between minima. No barrier was calculated, nor any decomposition of the ligands, and each gas is the one written molecule, though some would condense or form larger ones."], "doubts": ["An amorphous surface has many unlike sites, and this is one site of one small model."], "values": [{"quantity": "energy to take up the last ligand from its acid", "definition": "[the surface with 2 HCOO on its Al atom and 2 F fewer] + HCOOH → [the surface with 3 HCOO on its Al atom and 3 F fewer] + HF", "eV": {"r²SCAN+rVV10": 0.68, "HSE06-D3(BJ)": 0.66, "rev-vdW-DF2": 0.73, "RPBE": 1.25, "ωB97M-V": 0.62}, "agreement": "The 4 methods with dispersion agree on the sign, and span 0.11 eV, or 16% of r²SCAN+rVV10's value. RPBE, without dispersion, has the same sign as r²SCAN+rVV10."}, {"quantity": "energy for the atom to leave with its ligands", "definition": "[the surface with 3 HCOO on its Al atom and 3 F fewer] → [the surface without its Al atom and 3 F] + Al(HCOO)₃", "eV": {"r²SCAN+rVV10": 5.38, "HSE06-D3(BJ)": 5.12, "rev-vdW-DF2": 4.4, "RPBE": 1.63, "ωB97M-V": 5.38}, "agreement": "The 4 methods with dispersion agree on the sign, and span 0.98 eV, or 18% of r²SCAN+rVV10's value. RPBE, without dispersion, has the same sign as r²SCAN+rVV10."}, {"quantity": "energy for the atom to leave as its plain halide", "definition": "[the starting surface] → [the surface without its Al atom and 3 F] + AlF₃", "eV": {"r²SCAN+rVV10": 5.57, "HSE06-D3(BJ)": 5.24, "rev-vdW-DF2": 4.59, "RPBE": 2.79, "ωB97M-V": 5.41}, "agreement": "The 4 methods with dispersion agree on the sign, and span 0.98 eV, or 18% of r²SCAN+rVV10's value. RPBE, without dispersion, has the same sign as r²SCAN+rVV10."}, {"quantity": "energy of the whole removal from this site", "definition": "[the starting surface] + 3 HCOOH → [the surface without its Al atom and 3 F] + Al(HCOO)₃ + 3 HF", "eV": {"r²SCAN+rVV10": 5.36, "HSE06-D3(BJ)": 5.08, "rev-vdW-DF2": 4.6, "RPBE": 3.17, "ωB97M-V": 5.22}, "agreement": "The 4 methods with dispersion agree on the sign, and span 0.76 eV, or 14% of r²SCAN+rVV10's value. RPBE, without dispersion, has the same sign as r²SCAN+rVV10."}, {"quantity": "energy of the vacancy's healing", "definition": "[the surface without its Al atom and 3 F] → [the surface without its Al atom and 3 F, with its other metal atoms free to change sites]", "eV": {"HSE06-D3(BJ)": -0.72, "rev-vdW-DF2": -0.57, "RPBE": -0.14, "ωB97M-V": -0.73}}], "notes": ["In the search for the surface with 2 HCOO on its Al atom and 2 F fewer, the learned potential met a form 0.25 eV below its own lowest, in which a ligand was no longer bonded to the reacting atom, and which DFT didn't calculate. That form was passed over, so the state may be metastable.", "With 2 HCOO, 1 of the surface's own O has changed site. That state's energy includes this, on which the methods can differ much.", "In the search for the surface with 3 HCOO on its Al atom and 3 F fewer, the learned potential met a form 0.20 eV below its own lowest, in which a ligand was no longer bonded to the reacting atom, and which DFT didn't calculate. That form was passed over, so the state may be metastable.", "With 3 HCOO, 1 of the surface's own O has changed site. That state's energy includes this, on which the methods can differ much.", "Around the vacancy, 1 of the surface's own O has changed site. That state's energy includes this, on which the methods can differ much.", "The energies of leaving and removal are to the vacancy at the atom's own site. Adding the energy of healing gives them once its neighbours have moved."], "states": {"about": "All of these are r²SCAN+rVV10's, unless a key names another method. An atom's number is its place in the cell, and a bonded neighbour is any atom within about 1.3 times the sum of the covalent radii. A slab's gap and edges are those of the whole thin slab at its k-points, surface states and underside included, so they aren't the material's own. Where a molecule has no bound empty level, its LUMO is a state of its box. The dipole is the whole cell's, and is positive where its positive end is on top. Numbers differ from state to state. Positions are those of the reacting atom, its ligands and their bonded neighbours, or of the atoms around a vacancy, with the vacuum along +z.", "each": [{"state": "the starting surface", "formula": "Al₃₆O₃₆F₃₆", "other_starts_relaxed_by_dft_lie_higher_by_eV": [0.05, 0.17, 0.21], "bonded_neighbours_Å": {"Al1": "F51 1.67, F59 1.93, F38 1.97, F57 2.10, O92 1.83, O83 1.92"}, "bonds_that_tie_it_to_the_surface_Å": {"Al1": [1.83, 1.92, 1.93, 1.97, 2.1]}, "bader_charges_e": {"Al1": 2.63}, "gap_eV": {"r²SCAN+rVV10": 4.72, "HSE06-D3(BJ)": 5.81}, "band_edges_from_the_vacuum_eV": {"r²SCAN+rVV10": {"highest_filled": -8.17, "lowest_empty": -3.46}, "HSE06-D3(BJ)": {"highest_filled": -9.03, "lowest_empty": -3.23}}, "dipole_e_Å": -0.18, "positions_Å": "Al1 8.30 4.44 13.32; F38 10.25 4.76 13.24; F51 8.59 3.05 14.20; F57 8.59 6.01 14.68; F59 6.50 4.71 13.95; O83 7.48 3.70 11.75; O92 8.21 5.95 12.31"}, {"state": "the surface with 2 HCOO on its Al atom and 2 F fewer", "formula": "Al₃₆C₂H₂O₄₀F₃₄", "other_starts_relaxed_by_dft_lie_higher_by_eV": [0.29, 0.29, 0.42, 0.7, 0.8, 0.99], "bonded_neighbours_Å": {"Al1": "O90 1.81, O111 1.85, O81 1.89, O109 1.94, F57 1.94, F55 1.96"}, "bonds_that_tie_it_to_the_surface_Å": {"Al1": [1.81, 1.89, 1.94, 1.96]}, "ligands'_bonds_to_metal_atoms_Å": ["HCOO: O107–Al3 1.85, O109–Al1 1.94", "HCOO: O111–Al1 1.85, O113–Al30 1.83"], "rise_from_its_starting_place_Å": 0.01, "bader_charges_e": {"Al1": 2.62, "O107": -1.36, "O109": -1.36, "O111": -1.37, "O113": -1.34, "sum over the ligands": -1.73}, "gap_eV": {"r²SCAN+rVV10": 4.3, "HSE06-D3(BJ)": 5.63}, "dipole_e_Å": 0.38}, {"state": "the surface with 3 HCOO on its Al atom and 3 F fewer", "formula": "Al₃₆C₃H₃O₄₂F₃₃", "other_starts_relaxed_by_dft_lie_higher_by_eV": [0.03, 0.03, 0.04, 0.13, 0.38, 0.5], "bonded_neighbours_Å": {"Al1": "O89 1.82, O106 1.87, O80 1.88, O112 1.97, O114 1.99, F55 1.92"}, "bonds_that_tie_it_to_the_surface_Å": {"Al1": [1.82, 1.88, 1.92]}, "ligands'_bonds_to_metal_atoms_Å": ["HCOO: O106–Al1 1.87, O108–Al30 1.85", "HCOO: O110–Al3 1.85, O112–Al1 1.97", "HCOO: O114–Al1 1.99, O114–Al21 1.91, O116–Al21 2.22"], "rise_from_its_starting_place_Å": -0.02, "bader_charges_e": {"Al1": 2.62, "O106": -1.37, "O108": -1.33, "O110": -1.36, "O112": -1.36, "O114": -1.43, "O116": -1.23, "sum over the ligands": -2.63}, "gap_eV": {"r²SCAN+rVV10": 3.91, "HSE06-D3(BJ)": 5.22}, "band_edges_from_the_vacuum_eV": {"r²SCAN+rVV10": {"highest_filled": -7.35, "lowest_empty": -3.44}, "HSE06-D3(BJ)": {"highest_filled": -8.17, "lowest_empty": -2.95}}, "dipole_e_Å": 0.44, "positions_Å": "Al1 8.34 4.36 13.30; Al3 8.09 7.48 13.56; Al21 5.37 5.97 13.57; Al30 7.36 0.34 14.03; F55 10.24 4.58 13.14; O80 7.52 3.70 11.74; O89 8.24 5.97 12.46; O106 8.60 2.67 14.05; C107 8.48 2.30 15.25; O108 7.82 1.27 15.55; H109 8.96 2.87 16.05; O110 9.38 7.06 14.81; C111 9.37 5.99 15.47; O112 8.75 4.96 15.13; H113 9.95 5.97 16.41; O114 6.48 4.48 14.00; C115 6.07 4.40 15.26; O116 5.27 5.23 15.65; H117 6.45 3.58 15.87"}, {"state": "HCOOH", "formula": "CH₂O₂", "bonded_neighbours_Å": {"H1": "O2 0.97"}, "bader_charges_e": {"H1": 0.59, "O4": -1.21}}, {"state": "HF", "formula": "HF", "bonded_neighbours_Å": {"H1": "F2 0.92"}, "bader_charges_e": {"H1": 0.72, "F2": -0.72}}, {"state": "the surface without its Al atom and 3 F", "formula": "Al₃₅O₃₆F₃₃", "other_starts_relaxed_by_dft_lie_higher_by_eV": [0.07, 0.2, 0.29, 0.48], "bonded_neighbours_Å": {"F53": "Al2 1.87, Al7 2.02, Al22 2.11", "F55": "Al20 1.65", "O79": "Al6 1.68, Al22 1.73", "F37": "Al30 1.81, Al2 2.04", "Al22": "O79 1.73, O78 1.76, O81 1.82, O70 1.88, F53 2.11", "Al2": "O77 1.79, O100 1.83, O98 1.85, F53 1.87, F37 2.04", "Al30": "O94 1.76, O83 1.76, F37 1.81, F41 1.97, F54 2.11", "Al7": "O77 1.74, O97 1.76, O70 1.77, O83 1.82, F53 2.02"}, "gap_eV": {"r²SCAN+rVV10": 4.29, "HSE06-D3(BJ)": 5.41}, "dipole_e_Å": -0.19, "positions_Å": "Al2 20.20 7.27 13.61; Al7 21.09 7.03 10.95; Al22 18.78 5.18 10.91; Al30 23.31 5.81 12.74; F37 21.96 6.26 13.87; F53 20.14 5.91 12.34; F55 18.23 4.63 14.16; O79 19.24 3.65 11.57"}, {"state": "Al(HCOO)₃", "formula": "AlC₃H₃O₆", "bonded_neighbours_Å": {"Al1": "O4 1.92, O8 1.92, O2 1.92, O12 1.92, O10 1.92, O6 1.92, C3 2.24, C7 2.24, C11 2.24"}, "bader_charges_e": {"Al1": 2.58, "O2": -1.32, "O4": -1.32, "O6": -1.32, "O8": -1.32, "O10": -1.32, "O12": -1.32}, "homo_lumo_gap_eV": {"r²SCAN+rVV10": 6.52, "HSE06-D3(BJ)": 7.87}, "positions_Å": "Al1 7.97 8.92 8.78; O2 8.67 9.26 10.54; C3 9.78 9.48 9.98; O4 9.84 9.38 8.72; H5 10.66 9.76 10.57; O6 6.33 8.06 9.29; C7 6.94 6.96 9.16; O8 8.16 7.00 8.81; H9 6.44 6.01 9.34; O10 7.57 9.13 6.91; C11 7.20 10.31 7.20; O12 7.28 10.67 8.41; H13 6.82 10.99 6.43"}, {"state": "AlF₃", "formula": "AlF₃", "bonded_neighbours_Å": {"Al1": "F4 1.63, F3 1.63, F2 1.63"}, "bader_charges_e": {"Al1": 2.6, "F4": -0.87}}, {"state": "the surface without its Al atom and 3 F, with its other metal atoms free to change sites", "formula": "Al₃₅O₃₆F₃₃", "other_starts_relaxed_by_dft_lie_higher_by_eV": [0.17, 0.2, 0.35, 0.63, 0.95, 1.04], "bonded_neighbours_Å": {"Al34": "F50 1.65, O79 1.75, O88 1.78, O98 1.83", "F50": "Al34 1.65", "O88": "Al34 1.78, Al7 1.92, Al2 2.00, Al22 2.03", "O79": "Al34 1.75, Al6 1.76, Al22 1.91", "Al2": "O77 1.76, O98 1.86, O88 2.00, F54 1.80, F37 1.88", "F37": "Al30 1.85, Al2 1.88", "Al20": "F40 1.66, O81 1.78, O86 1.79, O98 1.84", "Al30": "O83 1.74, O94 1.74, F37 1.85, F41 1.93, F55 2.10"}, "gap_eV": {"r²SCAN+rVV10": 4.68, "HSE06-D3(BJ)": 5.76}, "dipole_e_Å": -0.18}]}, "run_times": ["r²SCAN+rVV10 relaxation in our DFT code, with the learned potential PET-MAD choosing the steps, 39 runs (104 to 117 atoms): 40 to 246 s each on 16 vCPUs (AMD EPYC, AMD EPYC 9755, Intel Xeon, Intel Xeon 6975P-C).", "r²SCAN+rVV10 single point in our DFT code, with a search for lower electronic states, 39 runs (104 to 117 atoms): 45 to 262 s each on 16 vCPUs (AMD EPYC, AMD EPYC 9755, Intel Xeon, Intel Xeon 6975P-C).", "search for low forms with the learned potential PET-MAD and D3(BJ), 15 runs (104 to 117 atoms): 607 to 4,035 s each on 16 vCPUs (AMD EPYC, Intel Xeon).", "search for low forms with the learned potential PET-MAD and D3(BJ) (108 atoms): 3,454 s on 32 vCPUs (AMD EPYC).", "rev-vdW-DF2 single point in our DFT code, with a search for lower electronic states, 5 runs (104 to 117 atoms): 69 to 110 s each on 16 vCPUs (AMD EPYC 9755, Intel Xeon).", "RPBE single point in our DFT code, with a search for lower electronic states, 5 runs (104 to 117 atoms): 40 to 84 s each on 16 vCPUs (AMD EPYC 9755, Intel Xeon).", "HSE06-D3(BJ) single point in our DFT code, with a search for lower electronic states, 3 runs (104 to 108 atoms): 12 to 19 s each on one H100.", "ωB97M-V single point in our DFT code, with a search for lower electronic states, 3 runs (104 to 108 atoms): 28 to 35 s each on one H100.", "HSE06-D3(BJ) single point in our DFT code, with a search for lower electronic states, 2 runs (114 to 117 atoms): 320 to 361 s each on 16 vCPUs (Intel Xeon).", "ωB97M-V single point in our DFT code, with a search for lower electronic states, 2 runs (114 to 117 atoms): 984 to 1,067 s each on 16 vCPUs (AMD EPYC, Intel Xeon).", "search for a molecule's low forms with the learned potential OrbMol-v2, 4 runs (2 to 13 atoms): 11 to 40 s each on 8 vCPUs (AMD EPYC).", "r²SCAN+rVV10 relaxation of a molecule in our DFT code, with the learned potential OrbMol-v2 choosing the steps, 4 runs (2 to 13 atoms): 12 to 40 s each on 16 vCPUs (AMD EPYC).", "r²SCAN+rVV10 single point of a molecule in our DFT code, with a search for lower electronic states, 4 runs (2 to 13 atoms): 29 to 101 s each on 8 vCPUs (AMD EPYC).", "rev-vdW-DF2 single point of a molecule in our DFT code, with a search for lower electronic states, 4 runs (2 to 13 atoms): 18 to 66 s each on 8 vCPUs (AMD EPYC).", "RPBE single point of a molecule in our DFT code, with a search for lower electronic states, 4 runs (2 to 13 atoms): 9 to 40 s each on 8 vCPUs (AMD EPYC).", "HSE06-D3(BJ) single point of a molecule in our DFT code, with a search for lower electronic states, 3 runs (2 to 5 atoms): 19 to 28 s each on 8 vCPUs (AMD EPYC).", "ωB97M-V single point of a molecule in our DFT code, with a search for lower electronic states, 3 runs (2 to 5 atoms): 63 to 72 s each on 8 vCPUs (AMD EPYC).", "HSE06-D3(BJ) single point of a molecule in our DFT code, with a search for lower electronic states (13 atoms): 14 s on one H200.", "ωB97M-V single point of a molecule in our DFT code, with a search for lower electronic states (13 atoms): 21 s on one H200."]}